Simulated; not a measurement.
{"formula": "Sc4CoIr2", "space_group": "R-3m", "property": "magnetic moments under pressure", "method": {"name": "r²SCAN, from cells of slightly less and more volume with the shape and atoms relaxed, at 0 K", "program": "dft", "known_error": "In our tests of r²SCAN on three strongly magnetic metals, the net moment's fall with pressure was within 12% of the measured one in two of them, but three times too small in YFe₂, and in 29 crystals whose d ln m/d ln V was 1 or more, another meta-GGA found no magnetic order in half, and typically differed by a factor of two in the rest."}, "notes": ["The values leave out spin–orbit coupling.", "The remaining notes are on the crystal's structure and ground state.", "r²SCAN puts the magnetic metals Cr, Fe and Co too low in energy beside many of their compounds, so one that has been made can seem unstable, most of all where that element is among its competing phases.", "r²SCAN can give a metal moments that are too large, or that the real one lacks, and can choose the wrong order."], "caution": "The crystal's structure or ground state is in some doubt; see the notes after the results.", "values": {"log_moment_slope_with_log_volume": 2.41, "hydrostatic_bulk_modulus_GPa": 117}, "structure": {"cell": {"a": 4.502, "c": 21.918}, "sites": [["Sc", "6c", 0, 0, 0.126], ["Sc", "6c", 0, 0, 0.3768], ["Co", "3a", 0, 0, 0], ["Ir", "6c", 0, 0, 0.252]], "relaxed_in": "r²SCAN", "starting_structure": "a calculated one from the Alexandria database"}, "ground_state": {"method": "r²SCAN", "program": "dft", "energy_above_hull_meV_per_atom": 50, "magnetic_order": "antiferromagnetic"}, "notes_on_the_results": {"notes": ["With 2% less and more volume (steps of 0.02 in ln V), and the shape and atoms relaxed, in the same magnetic order, the pressure changes by +2.43 and −2.24 GPa, which is a bulk modulus of 117 GPa. Each 1% of volume changes a by 0.33% and c by 0.35%.", "The integral of the spin density's size, which is 0.36 μB per atom, changes by −5.09% when squeezed and by +4.54% when stretched, so d ln m/d ln V is 2.41.", "The remaining notes are on the crystal's structure and ground state.", "In its magnetic order, a distortion strains the crystal by up to 0.5%, which is averaged out in the structure that is given.", "Spin–orbit coupling takes the ground state's density of states at the Fermi level from 0.56 to 0.67 per eV per atom."]}, "run_times": {"this_property": ["r²SCAN relaxation in a fixed cell, 9 runs (14 atoms, 336 k-points, spin-polarised): from 36 s to 47 s (both of those: 2 steps) on 16 vCPUs (AMD EPYC), summing to 6.1 min."]}}